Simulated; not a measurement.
{"formula": "Sr3CaRu2O9", "space_group": "P2_1/c", "property": "Bader charges", "method": {"name": "r²SCAN, with Bader's analysis of the density", "program": "our DFT code", "known_error": "In our tests on over 100 crystals, our DFT code's and VASP's mean charges of an element differed by 0.01 e in the median, and by about 0.3 e at most, in perchlorates, where our DFT code's match a calculation with all the electrons."}, "notes": ["A Bader charge is not an oxidation state: in a salt it's usually smaller, and in an alloy it also counts how the atoms share the space.", "Our own script averages the atoms' charges, and gives any maximum of the density on a bond between two like atoms of a non-metal or metalloid to those atoms.", "The remaining notes are on the crystal's structure and ground state.", "r²SCAN can choose the wrong magnetic order, or give one to a crystal that really has none."], "caution": "The crystal's structure or ground state is in some doubt; see the notes after the results.", "values": {"mean_charges_e": {"Sr": 1.63, "Ca": 1.55, "Ru": 2.11, "O": -1.18}, "mean_basin_volumes_Å3": {"Sr": 16.2, "Ca": 10.5, "Ru": 9.8, "O": 13.1}}, "structure": {"cell": {"a": 14.018, "b": 5.702, "c": 9.85, "beta": 89.99}, "sites": [["Sr", "4e", 0.0834, 0.0298, 0.6669], ["Sr", "4e", 0.2517, 0.5323, 0.4943], ["Sr", "4e", 0.4124, 0.0297, 0.3326], ["Ca", "2a", 0, 0, 0], ["Ca", "2b", 0.5, 0, 0], ["Ru", "4e", 0.169, 0.5017, 0.8299], ["Ru", "4e", 0.3303, 0.0029, 0.6632], ["O", "4e", 0.0714, 0.1969, 0.3972], ["O", "4e", 0.094, 0.7332, 0.3744], ["O", "4e", 0.115, 0.0132, 0.1554], ["O", "4e", 0.2281, 0.5112, 0.0188], ["O", "4e", 0.25, 0.218, 0.7816], ["O", "4e", 0.2719, 0.719, 0.7591], ["O", "4e", 0.3833, 0.2331, 0.0765], ["O", "4e", 0.4053, 0.6992, 0.0547], ["O", "4e", 0.4276, 0.011, 0.797]], "relaxed_in": "r²SCAN", "starting_structure": "a measured one from the Crystallography Open Database"}, "ground_state": {"method": "r²SCAN", "program": "our DFT code", "energy_above_hull_meV_per_atom": 0, "magnetic_order": "antiferromagnetic"}, "notes_on_the_results": {"notes": ["The remaining notes are on the crystal's structure and ground state.", "Without a U, the gap in r²SCAN of a compound with moments on an open d shell can be several times too narrow.", "The ground state leaves out spin–orbit coupling, which is strong on Ru, and can change or remove the moments, and with them the order and any gap."]}, "run_times": {"this_property": ["Our DFT code, r²SCAN single point with Bader charges (60 atoms, 48 k-points, spin-polarised): 3.3 min on 16 vCPUs (AMD EPYC)."]}}